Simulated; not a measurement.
{"formula": "CeCu2In", "space_group": "Fm-3m", "property": "orbital make-up of the electronic states", "method": {"name": "r²SCAN, with Löwdin's projections of the states", "program": "our DFT code", "known_error": "In our tests on 61 crystals, our DFT code and VASP agreed within 0.05 eV on a centre and 1 point on a share nine times in ten, but another choice of orbitals often changes a share by 10 to 60% of itself, and typically moves a centre by 0.1 eV, or by 0.3 for an early metal's d and 0.7 for a metal's p."}, "notes": ["Our DFT code projects the states on free atoms' orbitals, made orthogonal by Löwdin's method, and our own script averages over energy, so counts and shares are approximate.", "A shell's centre is the mean energy of the middle 80% of its filled states, over all its element's atoms, and its marks are the means around their 10% and 90% points. Its count includes its share of the bonds, so a formally empty shell has one too.", "Energies are from the Fermi level, and states are counted down to −12 eV, or −17 for Ce 5d, In 5s and In 5p. A shell may have gaps between its marks, so its centre is a mean and needn't be a level. Weight in a distant band can pull a mark far out, and the centre too.", "Densities of states are of both spins, and are converged to about 5%, except beside narrow peaks and in dips. Those at the Fermi level are averaged over about 0.1 eV, so beside a steep edge they take in its tail.", "The rest of the states lies in shells that aren't named, such as most elements' outer s, or in no orbital, as between the atoms. Most metals' empty p shells aren't projected on, so their neighbours' counts and shares take in part of that weight.", "The d shell of Ce is wide enough to take in part of the neighbours' states, so its weight in the filled states and at the Fermi level can be too high.", "These states are calculated without spin–orbit coupling, which would split Ce 4f and In 5p.", "The remaining notes are on the crystal's structure and ground state.", "r²SCAN leaves the 4f electron of trivalent Ce at the Fermi level, which can make an insulator a metal. A partly filled 4f shell has several states in r²SCAN, and a calculation can end in one that is up to 0.1 eV per atom above the lowest.", "r²SCAN can give a metal moments that are too large, or that the real one lacks, and can choose the wrong order."], "caution": "The crystal's structure or ground state is in some doubt; see the notes after the results.", "values": {"filled_shells": {"Ce 5d": {"electrons_per_atom": 2.8, "centre_eV": -2.24, "lower_mark_eV": -5.2, "upper_mark_eV": -0.4}, "Ce 4f": {"electrons_per_atom": 1.1, "centre_eV": -0.33, "lower_mark_eV": -2.3, "upper_mark_eV": 0.0}, "Cu 3d": {"electrons_per_atom": 9.7, "centre_eV": -2.89, "lower_mark_eV": -3.5, "upper_mark_eV": -2.2}, "In 5s": {"electrons_per_atom": 1.2, "centre_eV": -5.69, "lower_mark_eV": -7.0, "upper_mark_eV": -2.0}, "In 5p": {"electrons_per_atom": 2.4, "centre_eV": -2.16, "lower_mark_eV": -4.3, "upper_mark_eV": -0.4}}, "states_at_the_fermi_level_per_eV_per_atom": 0.82, "mean_states_per_eV_per_atom_in_ranges_from_the_fermi_level": {"−1.5 to 0 eV": 0.68, "−0.3 to 0 eV": 1.03, "0 to 0.3 eV": 0.41, "0 to 1.5 eV": 1.37}, "shares_at_the_fermi_level_percent": {"Ce 4f": 69, "Ce 5d": 13, "In 5p": 10, "Cu 3d": 5, "the rest": 3}, "states_at_the_fermi_level_per_eV_per_atom_of_its_element": {"Ce 5d": 0.41, "Ce 4f": 2.26, "Cu 3d": 0.084, "In 5s": 0.009, "In 5p": 0.32}}, "structure": {"cell": {"a": 6.743}, "sites": [["Ce", "4a", 0, 0, 0], ["Cu", "8c", 0.25, 0.25, 0.25], ["In", "4b", 0.5, 0.5, 0.5]], "relaxed_in": "r²SCAN", "starting_structure": "a measured one from the Crystallography Open Database"}, "ground_state": {"method": "r²SCAN", "program": "our DFT code", "energy_above_hull_meV_per_atom": 32, "magnetic_order": "ferromagnetic", "kind_of_order_is_decided_in_this_method": false}, "notes_on_the_results": {"notes": ["Within 1.5 eV of the Fermi level the density of states, per eV and atom and averaged over about 0.1 eV, is highest (4.82) at the upper end of that range. Within 1.5 eV of the Fermi level it is lowest (0.33) at +0.25 eV.", "The remaining notes are on the crystal's structure and ground state.", "The magnetic order is undecided, since the lowest states are too close to rank with confidence."]}, "run_times": {"this_property": ["Our DFT code, r²SCAN single point with density of states (4 atoms, 9×9×9 k-mesh, 17×17×17 k-mesh for the density of states, spin-polarised): 27 s on 4 vCPUs (AMD EPYC)."]}}